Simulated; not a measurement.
{"material": "amorphous Nb₀.₇Ta₀.₃O₂.₅ on monolayer WS₂", "family": "amorphous insulators on monolayer channels", "design": {"channel": "WS2", "host": "Nb", "guest": "Ta", "share": 0.3, "nitrogen": 0}, "what": "one cell of amorphous Nb₀.₇Ta₀.₃O₂.₅", "formula": "Nb21Ta9O75", "method": "Quenched from the melt with the learned potential PET-MAD, which also gave the vibrations, and relaxed with its cell in r²SCAN (our DFT code). The gap with vibrations is from one snapshot, so its difference from the gap at rest is noisy. A gap is at Γ. It passes over one filled level for every 20 anions, and up to as many empty ones that are spread over fewer than ten atoms. Our DFT code is version 0.2.0, and VASP is version 6.6.1, in our patched build r10. PET-MAD gives forces in two ways, as the gradient of its energy and by a quicker direct prediction, which needn't agree with it. This cell was quenched with the gradient, and the glasses in the method's own check against measurements with the direct forces. The optical permittivity is from r²SCAN in VASP.", "check_against_measurements": {"summary": "This method failed its check, against 20 barriers for holes by photoemission on MoS₂ and WS₂ of one or more layers. A change of insulator was 1.31 eV off (root mean square), where 0.5 was allowed and predicting no change gives 1.28. The values were 1.0 eV off, and the worst, one each of TiO₂ and ZnO, 2.5 eV. Three changes of channel on silica were 0.95 eV off, against 0.57. Six conduction edges by internal photoemission were from 0.4 eV too low to 1.4 eV too high. These figures are from before hydrogen was tethered to the anions in the melt. The channel's gap, which the barrier for electrons subtracts, is unchecked, as are the density, the permittivity and the bonds.", "properties": {}}, "caveats": ["By our own rule, a cell is partly crystallised if its cations' strongest Bragg peak is over half a perfect crystal's. Glassy ones have 0.15 to 0.4 of it, and some lie between.", "The hybrid's gaps of these glasses can miss those of real films by about 2 eV either way. Silica's is 9.9 eV against a measured 8.9 (Afanas'ev and Stesmans, 2000)."], "quench_ps": 13.8, "partly_crystallised": false, "density_g_cm3": 4.556, "optical_permittivity_zz": 3.989, "gap_ev": {"r2scan": 3.535, "hse06": 4.572, "dielectric_dependent_pbe0": 5.344, "dielectric_dependent_pbe0_with_vibrations": 4.91}, "cations": {"Nb": {"anions_around": 5.286, "median_bond_angstrom": 1.946}, "Ta": {"anions_around": 5.444, "median_bond_angstrom": 1.94}}, "largest_force_left_ev_angstrom": 0.055, "structure_from_learned_potential": {"lattice_angstrom": [[12.029, 0.0, 0.0], [0.0, 12.029, 0.0], [0.0, 0.0, 12.029]], "sites_fractional": [["O", 0.8466, 0.2266, 0.4967], ["O", 0.754, 0.0892, 0.9784], ["O", 0.2364, 0.5504, 0.4215], ["O", 0.318, 0.4153, 0.2684], ["O", 0.5899, 0.2069, 0.6027], ["O", 0.966, 0.3729, 0.6496], ["O", 0.2101, 0.9858, 0.6612], ["O", 0.1926, 0.9998, 0.3947], ["Ta", 0.7149, 0.7728, 0.26], ["O", 0.3408, 0.8357, 0.6336], ["Nb", 0.9967, 0.786, 0.6145], ["O", 0.1324, 0.9499, 0.1594], ["O", 0.874, 0.2658, 0.2611], ["Ta", 0.4611, 0.7357, 0.6761], ["O", 0.1084, 0.3241, 0.8314], ["O", 0.6984, 0.8657, 0.1352], ["Nb", 0.1124, 0.3083, 0.6776], ["O", 0.1564, 0.913, 0.9036], ["O", 0.1976, 0.4189, 0.606], ["O", 0.8905, 0.9517, 0.8588], ["Nb", 0.6594, 0.4863, 0.1768], ["Nb", 0.4653, 0.8509, 0.9172], ["Nb", 0.829, 0.3696, 0.5674], ["O", 0.591, 0.972, 0.5229], ["O", 0.4633, 0.207, 0.7733], ["O", 0.5351, 0.7527, 0.5383], ["Nb", 0.8734, 0.0932, 0.8689], ["O", 0.1377, 0.8153, 0.5141], ["O", 0.5364, 0.8346, 0.7715], ["O", 0.6981, 0.6457, 0.8492], ["Nb", 0.4763, 0.3753, 0.3166], ["O", 0.3697, 0.8556, 0.4264], ["O", 0.109, 0.7339, 0.0605], ["O", 0.9955, 0.3255, 0.0581], ["O", 0.0869, 0.3936, 0.2812], ["O", 0.2502, 0.3418, 0.0219], ["Nb", 0.5388, 0.1117, 0.4937], ["O", 0.3422, 0.8476, 0.0321], ["O", 0.2513, 0.1471, 0.8917], ["Nb", 0.8667, 0.3923, 0.9921], ["O", 0.4695, 0.2308, 0.382], ["O", 0.1267, 0.763, 0.7205], ["O", 0.8366, 0.4656, 0.4634], ["O", 0.3263, 0.0414, 0.1649], ["Nb", 0.5276, 0.8585, 0.4152], ["Nb", 0.5505, 0.3341, 0.7056], ["Nb", 0.1471, 0.2245, 0.9585], ["O", 0.4444, 0.4659, 0.4393], ["O", 0.5476, 0.7773, 0.2849], ["O", 0.5815, 0.4112, 0.8381], ["Ta", 0.326, 0.4932, 0.5456], ["O", 0.9431, 0.7037, 0.5124], ["Nb", 0.249, 0.9132, 0.5161], ["Ta", 0.8082, 0.1375, 0.3388], ["O", 0.8891, 0.5124, 0.8857], ["O", 0.0819, 0.6321, 0.2535], ["O", 0.4991, 0.4869, 0.1844], ["O", 0.8929, 0.7272, 0.9966], ["O", 0.0161, 0.1359, 0.9207], ["O", 0.9082, 0.7236, 0.7385], ["O", 0.668, 0.1483, 0.3915], ["O", 0.4362, 0.283, 0.1694], ["Ta", 0.8474, 0.6608, 0.8654], ["Nb", 0.9718, 0.6738, 0.1365], ["O", 0.2403, 0.2144, 0.6858], ["O", 0.7044, 0.6103, 0.2551], ["O", 0.3412, 0.7592, 0.8221], ["O", 0.5056, 0.6063, 0.7558], ["O", 0.4822, 0.0219, 0.3489], ["O", 0.4305, 0.4007, 0.6408], ["Nb", 0.3519, 0.4282, 0.097], ["O", 0.9248, 0.5356, 0.1108], ["O", 0.8746, 0.7515, 0.2292], ["O", 0.6489, 0.5451, 0.0313], ["O", 0.6325, 0.3819, 0.3006], ["O", 0.4278, 0.4963, 0.9772], ["O", 0.3679, 0.9763, 0.8191], ["O", 0.8457, 0.1246, 0.7095], ["Ta", 0.4276, 0.1308, 0.2378], ["O", 0.0448, 0.1462, 0.3024], ["O", 0.4012, 0.0807, 0.585], ["Nb", 0.1849, 0.5193, 0.2786], ["O", 0.5133, 0.7128, 0.9603], ["Ta", 0.0209, 0.2732, 0.2106], ["O", 0.9565, 0.9413, 0.6109], ["O", 0.8815, 0.0354, 0.4303], ["O", 0.2819, 0.1823, 0.304], ["O", 0.7568, 0.3791, 0.1018], ["O", 0.0508, 0.1738, 0.5963], ["Nb", 0.3491, 0.1102, 0.7337], ["Nb", 0.1832, 0.0741, 0.2581], ["Ta", 0.6727, 0.0154, 0.0876], ["Nb", 0.1897, 0.8631, 0.0454], ["O", 0.779, 0.0587, 0.2075], ["Nb", 0.9237, 0.0916, 0.5779], ["O", 0.3466, 0.6217, 0.6148], ["O", 0.8365, 0.284, 0.8973], ["O", 0.2529, 0.5472, 0.1338], ["O", 0.5642, 0.9509, 0.9823], ["O", 0.7096, 0.8499, 0.3884], ["Nb", 0.2339, 0.8601, 0.7691], ["O", 0.5615, 0.1012, 0.1496], ["Ta", 0.555, 0.5633, 0.9011], ["O", 0.6895, 0.3894, 0.6435], ["O", 0.1305, 0.1831, 0.1211]]}, "structure_after_r2scan": {"lattice_angstrom": [[11.664, -0.449, 0.217], [-0.449, 12.512, -0.07], [0.217, -0.07, 11.956]], "sites_fractional": [["O", 0.8674, 0.2207, 0.4895], ["O", 0.7534, 0.0818, 0.9865], ["O", 0.2529, 0.5513, 0.4085], ["O", 0.3372, 0.4058, 0.2627], ["O", 0.5187, 0.2565, 0.5411], ["O", 0.9779, 0.3654, 0.6468], ["O", 0.2148, 0.0004, 0.6883], ["O", 0.1902, 0.0173, 0.4199], ["Ta", 0.7075, 0.7744, 0.2645], ["O", 0.3427, 0.8513, 0.6591], ["Nb", 0.0074, 0.7937, 0.6237], ["O", 0.1006, 0.9405, 0.2074], ["O", 0.8673, 0.2669, 0.2472], ["Ta", 0.4423, 0.7425, 0.7067], ["O", 0.1107, 0.3161, 0.8228], ["O", 0.7155, 0.8687, 0.1438], ["Nb", 0.1244, 0.2987, 0.6679], ["O", 0.1714, 0.9304, 0.9451], ["O", 0.2074, 0.4127, 0.5872], ["O", 0.8738, 0.9397, 0.8528], ["Nb", 0.7026, 0.4922, 0.1583], ["Nb", 0.4672, 0.8149, 0.9532], ["Nb", 0.8518, 0.3607, 0.5531], ["O", 0.5885, 0.9956, 0.4929], ["O", 0.4855, 0.2167, 0.7557], ["O", 0.5412, 0.7609, 0.5752], ["Nb", 0.8615, 0.0756, 0.8594], ["O", 0.1534, 0.8369, 0.5379], ["O", 0.5404, 0.8243, 0.8026], ["O", 0.6994, 0.647, 0.8337], ["Nb", 0.4994, 0.3986, 0.313], ["O", 0.388, 0.8694, 0.4489], ["O", 0.1056, 0.7564, 0.0952], ["O", 0.9863, 0.3213, 0.0432], ["O", 0.1013, 0.3792, 0.2638], ["O", 0.2265, 0.342, 0.0249], ["Nb", 0.5177, 0.1304, 0.4549], ["O", 0.3442, 0.8363, 0.0699], ["O", 0.2579, 0.1605, 0.8826], ["Nb", 0.8582, 0.3636, 0.9598], ["O", 0.4831, 0.2485, 0.3248], ["O", 0.1249, 0.7939, 0.7482], ["O", 0.8809, 0.451, 0.4481], ["O", 0.29, 0.0312, 0.1589], ["Nb", 0.5585, 0.8534, 0.4517], ["Nb", 0.5465, 0.3449, 0.6789], ["Nb", 0.1407, 0.2223, 0.9492], ["O", 0.4634, 0.4857, 0.436], ["O", 0.5479, 0.8048, 0.2994], ["O", 0.5934, 0.4281, 0.8107], ["Ta", 0.3345, 0.5071, 0.5411], ["O", 0.9612, 0.706, 0.5224], ["Nb", 0.2765, 0.9367, 0.5308], ["Ta", 0.8191, 0.1418, 0.3408], ["O", 0.8833, 0.4949, 0.8753], ["O", 0.0756, 0.6005, 0.2441], ["O", 0.5226, 0.4562, 0.1628], ["O", 0.9036, 0.6975, 0.0038], ["O", 0.0099, 0.1275, 0.8987], ["O", 0.9232, 0.7066, 0.7482], ["O", 0.6703, 0.1641, 0.3883], ["O", 0.4107, 0.2612, 0.1099], ["Ta", 0.8503, 0.6403, 0.868], ["Nb", 0.9656, 0.6697, 0.1521], ["O", 0.2563, 0.2221, 0.6765], ["O", 0.6777, 0.6295, 0.2326], ["O", 0.3331, 0.7751, 0.85], ["O", 0.4759, 0.6136, 0.7802], ["O", 0.4228, 0.0631, 0.3507], ["O", 0.4335, 0.4323, 0.6431], ["Nb", 0.3584, 0.4079, 0.0911], ["O", 0.8683, 0.5372, 0.149], ["O", 0.8809, 0.7521, 0.2415], ["O", 0.6714, 0.5427, 0.0143], ["O", 0.6636, 0.4163, 0.298], ["O", 0.4339, 0.4728, 0.9681], ["O", 0.3797, 0.0008, 0.8244], ["O", 0.8271, 0.0988, 0.7], ["Ta", 0.4025, 0.1424, 0.2067], ["O", 0.0157, 0.1468, 0.3027], ["O", 0.3981, 0.0689, 0.5807], ["Nb", 0.1945, 0.5121, 0.2697], ["O", 0.5163, 0.689, 0.9909], ["Ta", 0.0188, 0.2683, 0.1919], ["O", 0.9556, 0.937, 0.6107], ["O", 0.8621, 0.0285, 0.4344], ["O", 0.2601, 0.1892, 0.283], ["O", 0.7437, 0.3593, 0.0685], ["O", 0.0522, 0.167, 0.5992], ["Nb", 0.3554, 0.1168, 0.7363], ["Nb", 0.1544, 0.069, 0.2821], ["Ta", 0.6695, 0.0083, 0.0997], ["Nb", 0.1972, 0.8847, 0.0879], ["O", 0.7755, 0.0579, 0.2173], ["Nb", 0.921, 0.0758, 0.5747], ["O", 0.3375, 0.6327, 0.6166], ["O", 0.8265, 0.2582, 0.8655], ["O", 0.2726, 0.5375, 0.1335], ["O", 0.5658, 0.9281, 0.0043], ["O", 0.7195, 0.8208, 0.4146], ["Nb", 0.2367, 0.8886, 0.7973], ["O", 0.5483, 0.0861, 0.1558], ["Ta", 0.5619, 0.5542, 0.8929], ["O", 0.6996, 0.3722, 0.6199], ["O", 0.104, 0.1663, 0.1058]]}, "run_times": ["r²SCAN and HSE06 on the channel in our DFT code, 2 runs (3 to 12 atoms): 22 to 28 s each on 16 vCPUs (AMD EPYC, Intel Xeon).", "melt and quench of the film with PET-MAD, 16 runs (117 atoms): 843 to 2,628 s each on 4 vCPUs (AMD EPYC, Intel Xeon).", "relaxation of the sheet on the film with PET-MAD and D3, 16 runs (153 atoms): 377 to 620 s each on 4 vCPUs (AMD EPYC).", "r²SCAN+rVV10 relaxation of the stack in our DFT code, 16 runs (153 atoms): 57 to 118 s each on 16 vCPUs (AMD EPYC).", "melt, quench and vibrations of the glass with PET-MAD, on its energy's gradient, 6 runs (105 atoms): 3,371 to 3,501 s each on 4 vCPUs (AMD EPYC).", "r²SCAN relaxation of the glass in our DFT code, 6 runs (105 atoms): 196 to 730 s each on 16 vCPUs (AMD EPYC).", "levels of the glass in our DFT code, once with HSE06 and twice with dielectric-dependent PBE0, 6 runs (105 atoms): 319 to 610 s each on 16 vCPUs (AMD EPYC, Intel Xeon)."]}